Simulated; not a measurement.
{"formula": "Y4PdAl12", "space_group": "Im-3m", "property": "orbital make-up of the electronic states", "method": {"name": "r²SCAN, with Löwdin's projections of the states", "program": "our DFT code", "known_error": "In our tests on 61 crystals, our DFT code and VASP agreed within 0.05 eV on a centre and 1 point on a share nine times in ten, but another choice of orbitals often changes a share by 10 to 60% of itself, and typically moves a centre by 0.1 eV, or by 0.3 for an early metal's d and 0.7 for a metal's p."}, "notes": ["Our DFT code projects the states on free atoms' orbitals, made orthogonal by Löwdin's method, and our own script averages over energy, so counts and shares are approximate.", "A shell's centre is the mean energy of the middle 80% of its filled states, over all its element's atoms, and its marks are the means around their 10% and 90% points. Its count includes its share of the bonds, so a formally empty shell has one too.", "Energies are from the Fermi level, and states are counted down to −12 eV, or −17 for Y 4d and Al 3p. A shell may have gaps between its marks, so its centre is a mean and needn't be a level. Weight in a distant band can pull a mark far out, and the centre too.", "Densities of states are of both spins, and are converged to about 5%, except beside narrow peaks and in dips. Those at the Fermi level are averaged over about 0.1 eV, so beside a steep edge they take in its tail.", "The rest of the states lies in shells that aren't named, such as most elements' outer s, or in no orbital, as between the atoms. Most metals' empty p shells aren't projected on, so their neighbours' counts and shares take in part of that weight.", "The d shell of Y is wide enough to take in part of the neighbours' states, so its weight in the filled states and at the Fermi level can be too high."], "structure": {"cell": {"a": 8.625}, "sites": [["Y", "8c", 0.25, 0.25, 0.25], ["Pd", "2a", 0, 0, 0], ["Al", "12d", 0.25, 0, 0.5], ["Al", "12e", 0.2925, 0, 0]], "relaxed_in": "r²SCAN", "starting_structure": "a calculated one from the Alexandria database"}, "values": {"filled_shells": {"Y 4d": {"electrons_per_atom": 2.5, "centre_eV": -2.48, "lower_mark_eV": -5.8, "upper_mark_eV": -0.6}, "Pd 4d": {"electrons_per_atom": 9.3, "centre_eV": -4.37, "lower_mark_eV": -5.4, "upper_mark_eV": -2.8}, "Al 3p": {"electrons_per_atom": 2.1, "centre_eV": -3.32, "lower_mark_eV": -7.2, "upper_mark_eV": -1.0}}, "states_at_the_fermi_level_per_eV_per_atom": 0.25, "mean_states_per_eV_per_atom_in_ranges_from_the_fermi_level": {"−1.5 to 0 eV": 0.37, "−0.3 to 0 eV": 0.22, "0 to 0.3 eV": 0.28, "0 to 1.5 eV": 0.34}, "shares_at_the_fermi_level_percent": {"Al 3p": 41, "Y 4d": 37, "Pd 4d": 2, "the rest": 20}, "states_at_the_fermi_level_per_eV_per_atom_of_its_element": {"Y 4d": 0.39, "Pd 4d": 0.078, "Al 3p": 0.15}}, "ground_state": {"method": "r²SCAN", "program": "our DFT code", "energy_above_hull_meV_per_atom": 7, "magnetic_order": "none"}, "notes_on_the_results": {"notes": ["Within 1.5 eV of the Fermi level the density of states, per eV and atom and averaged over about 0.1 eV, is highest (0.62) at the lower end of that range. Within 1.5 eV of the Fermi level it is lowest (0.22) at −0.10 eV."]}, "run_times": {"this_property": ["Our DFT code, r²SCAN single point with density of states (17 atoms, 6×6×6 k-mesh, 11×11×11 k-mesh for the density of states): 12 s on 16 vCPUs (AMD EPYC)."]}}